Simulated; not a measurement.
{"material": "P6₃/mmc Ti₂AlN(0001) on Pm-3m YZn(111)", "family": "joints between two conductors", "design": {"substrate": "YZn", "film": "Ti2AlN", "fit": 1}, "method": "One abrupt interface between two stoichiometric slabs in vacuum, at 0 K, with the film strained to the substrate. Indices are on the axes of each space group's standard setting. Each crystal was relaxed beforehand in r²SCAN+rVV10 in VASP. The learned potential PET-MAD ranked its faces and endings, and with D3 chose the arrangement, and but for magnetic metals and some other magnets set the film's thinning and inner displacements and each slab's far face, which DFT holds as they are. r²SCAN+rVV10 in our DFT code (PAW, 480 eV, dipole correction) relaxed up to 6 Å on each side of the interface, and the same atoms of each slab alone, for up to three pairs of endings. The values are those of the pair with the highest work of separation less the cost of its two cuts, which is the potential's less what the bare slabs gain in DFT.", "check_against_measurements": {"summary": "The works were compared with published values for 30 pairs. The 6 pairs of solid elements, whose values rest on estimated surface energies, were 0.27 J/m² off (root mean square), but the 24 of a metal on a carbide, nitride or boride, mostly measured as liquid drops and then raised by 28% (the median by which the solid metals' calculated surface energies exceed their liquids' measured surface tensions), were 1.3 J/m² too high on average, and their differences hardly beat predicting none (1.15 against 1.26 J/m²). The work functions of 41 faces, nearly all of elements, were 0.31 eV off, and 0.11 eV too low on average. Works between other compounds, and the distance, are unchecked. About a fifth of the library was added after this comparison: most of its magnets, ordered alloys and semimetals, every crystal of over 24 atoms, and those with Pr, Nd or a noble gas.", "properties": {"work of separation": {"bar": "missed, with an error in a change of 1.18 J/m², against a bar of 0.45 and 1.44 for predicting no change", "least_change_taken_as_resolved": "1.45 J/m²"}, "contact potential": {"bar": "missed, with an error in a change of 0.41 eV, against a bar of 0.30 and 0.82 for predicting no change", "least_change_taken_as_resolved": "0.45 eV"}}}, "warnings": ["Nothing tests how far the two crystals would react in time, or whether this interface could be grown. Other faces, endings or oxygen contents can give very different values."], "caution": "Some of these results are doubtful; see the notes after them.", "substrate": {"formula": "YZn", "space_group": "Pm-3m", "lattice_lengths_A": [3.553, 3.553, 3.553], "face": "(111)", "cells_in_the_ending": 1, "outer_planes_before_relaxing": "Zn, Y at 1.0 Å, Zn at 2.1 Å", "on_the_relaxed_bare_face": "each element's outermost atom lies at a depth of 0.0 Å for Zn and 0.7 Å for Y", "bare_work_function_eV": 3.79}, "film": {"formula": "Ti2AlN", "space_group": "P6_3/mmc", "lattice_lengths_A": [2.975, 2.975, 13.605], "face": "(0001)", "cells_in_the_ending": 1, "outer_planes_before_relaxing": "Ti, N at 1.2 Å, Ti at 2.3 Å", "on_the_relaxed_bare_face": "each element's outermost atom lies at a depth of 0.0 Å for Ti, 1.2 Å for N and 4.6 Å for Al", "note": "The lattice lengths are the unstrained crystal's, and the bare levels the strained film's.", "bare_work_function_eV": 4.92}, "fit": "3 cells of Ti₂AlN(0001) on 1 of YZn(111), with [01-10] along [10-1], in 21.9 Å² and 36 atoms; the film is strained by −2.5% and −2.5% in the plane and +1.5% along its normal", "values": {"work_of_separation_J_per_m2": 3.51, "shortest_distance_across_A": 2.7, "contact_potential_eV": 1.13}, "standard_errors": {}, "definitions": {"work_of_separation_J_per_m2": "The energy to part the interface into two relaxed slabs, with the film still strained.", "shortest_distance_across_A": "The shortest distance between an atom of the substrate and one of the film.", "contact_potential_eV": "The film's work function less the substrate's, on the bare faces that join."}, "search": ["the learned potential PET-MAD, with D3's dispersion, relaxed 32 placings of 4 pairs of endings, and has a work of separation of 3.87 J/m² for this one", "YZn ends, before relaxing and in one cell of its face, in Zn, Y at 1.0 Å, Zn at 2.1 Å", "Ti₂AlN ends, before relaxing and in one cell of its face, in Ti, N at 1.2 Å, Ti at 2.3 Å"], "other_endings": ["in the same DFT with YZn ending in Y, Zn at 1.0 Å, Y at 2.1 Å, which ranks 0.92 J/m² behind: contact potential +2.35 eV and work of separation 2.59 J/m², with a bare work function of 2.56 eV for YZn and Ti–Zn nearest across (its joined cell's furthest atom, of Zn, moved 0.63 Å)", "in the same DFT with Ti₂AlN ending in Al, Ti at 2.2 Å, which ranks 0.93 J/m² behind: contact potential +0.27 eV and work of separation 2.59 J/m², with a bare work function of 4.06 eV for Ti₂AlN and Al–Zn nearest across (its joined cell's furthest atom, of Zn, moved 0.21 Å)"], "bonding": "shortest distance across 2.70 Å (Ti–Zn, the film's atom first); contacts within 1.17 times their covalent radii and 0.7 Å of both atoms' shortest: Ti–Zn 27.4 per nm² at 2.70–2.86 Å, Ti–Y 13.7 per nm² at 3.39 Å", "structure": {"cell_A": [[5.025, 0.0, 0.0], [-2.512, 4.351, 0.0], [0.0, 0.0, 38.4]], "symbols": "Y Zn Y Zn Y Zn Y Zn Y Zn Y Zn Al Ti N Ti Al Ti N Ti Al Ti N Ti Al Ti N Ti Al Ti N Ti Al Ti N Ti", "substrate_atoms": 12, "positions_from_the_learned_potential_A": [[2.51, 4.35, 6.97], [-0.0, 2.9, 7.86], [2.51, 1.45, 8.91], [0.0, 0.0, 9.93], [-0.0, 2.9, 10.98], [2.51, 1.45, 11.98], [5.02, 0.0, 13.02], [0.0, 2.91, 14.02], [2.51, 1.45, 14.98], [0.0, 0.01, 17.67], [0.0, 2.91, 17.06], [2.51, 1.46, 17.89], [0.0, 2.9, 31.43], [1.67, 0.01, 29.18], [3.34, 0.01, 27.99], [-0.01, 2.91, 26.8], [1.67, 0.01, 24.57], [-0.0, 2.91, 22.34], [3.34, 0.01, 21.16], [1.66, 0.01, 19.99], [0.0, 0.0, 31.43], [-0.84, 1.46, 29.18], [0.83, 1.46, 27.99], [5.02, 0.01, 26.8], [4.18, 1.46, 24.57], [5.02, 0.01, 22.34], [0.84, 1.46, 21.16], [4.19, 1.45, 19.99], [2.51, 1.45, 31.43], [1.67, 2.91, 29.18], [3.34, 2.91, 27.99], [2.51, 1.46, 26.8], [1.67, 2.91, 24.57], [2.51, 1.46, 22.35], [3.34, 2.9, 21.16], [1.68, 2.91, 19.99]], "relaxed_positions_A": [[2.51, 4.35, 6.97], [-0.0, 2.9, 7.86], [2.51, 1.45, 8.91], [0.0, 0.0, 9.93], [-0.0, 2.9, 10.98], [2.51, 1.45, 11.98], [5.03, -0.0, 13.03], [0.01, 2.9, 13.97], [2.52, 1.45, 14.98], [0.01, -0.0, 17.72], [0.01, 2.9, 17.09], [2.52, 1.45, 17.92], [0.01, 2.89, 31.51], [1.68, -0.01, 29.26], [3.36, -0.01, 28.07], [0.01, 2.89, 26.88], [1.68, -0.01, 24.66], [0.0, 2.89, 22.39], [3.35, -0.0, 21.2], [1.68, -0.01, 20.04], [0.01, -0.01, 31.51], [-0.83, 1.44, 29.26], [0.84, 1.44, 28.07], [5.03, -0.01, 26.88], [4.19, 1.45, 24.66], [5.03, -0.01, 22.4], [0.85, 1.44, 21.2], [4.2, 1.45, 20.03], [2.52, 1.44, 31.51], [1.68, 2.89, 29.26], [3.36, 2.89, 28.07], [2.52, 1.44, 26.88], [1.68, 2.9, 24.66], [2.52, 1.44, 22.39], [3.35, 2.89, 21.2], [1.68, 2.9, 20.03]], "largest_force_eV_per_A": 0.012}, "notes_on_the_results": {"warnings": ["The joined cell has rearranged, moving an atom of Zn in YZn by 1.6 Å, and another search could end elsewhere."]}, "run_times": ["structure search with the learned potential PET-MAD and D3 (36 atoms): 66 s on 16 vCPUs (AMD EPYC).", "r²SCAN+rVV10 relaxation of a slab in our DFT code, 7 runs (12 to 36 atoms): 24 to 130 s each on 16 vCPUs (AMD EPYC, Intel Xeon).", "r²SCAN+rVV10 single point of a slab in our DFT code, 7 runs (12 to 36 atoms): 23 to 88 s each on 16 vCPUs (Intel Xeon)."]}